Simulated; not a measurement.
{"formula": "Y5BiP6", "space_group": "C2/m", "property": "elastic stiffness", "method": {"name": "r²SCAN, from the stresses under strains of about 2% with the atoms relaxed, at 0 K", "program": "dft", "known_error": "In our tests of r²SCAN on semiconductors and insulators without moments, the bulk modulus was typically 6% from the measured one (167 crystals), and the shear modulus 4%, mostly too high (57). The strained cells have tetrahedra with Blöchl's correction."}, "notes": ["The constants are the independent ones, in Voigt's notation, with x along a and y in the plane of a and b.", "The first three moduli are a polycrystal's, as Hill's means of Reuss's and Voigt's bounds, and they give the sound speeds and the Debye temperature. The hydrostatic bulk modulus is a single crystal's, in the limit of zero pressure. The minimum conductivity is Cahill's estimate of what vibrations alone would carry in the same solid fully disordered, at high temperature, and isn't the crystal's.", "An elastically stable crystal can still have unstable vibrations.", "The values leave out spin–orbit coupling.", "The remaining notes are on the crystal's structure and ground state.", "Without spin–orbit coupling, the gap in r²SCAN of a compound of Pb, Bi or Po can be far wider than the real one, as it is in PbTe and Bi₂Te₃."], "values": {"bulk_modulus_GPa": 88.7, "shear_modulus_GPa": 61.1, "young_modulus_GPa": 149, "poisson_ratio": 0.22, "elastically_stable": true, "elastic_constants_GPa": {"C11": 166, "C12": 43.6, "C13": 56.6, "C22": 166, "C23": 56.9, "C33": 152, "C44": 74.9, "C55": 74.9, "C66": 61.1, "C15": -19.3, "C25": 19.5, "C35": -0.1, "C46": 19.5}, "density_g_per_cm3": 4.97, "hydrostatic_bulk_modulus_GPa": 88.7, "bulk_modulus_bounds_GPa": [88.7, 88.7], "shear_modulus_bounds_GPa": [58.3, 63.9], "universal_anisotropy_index": 0.48, "bulk_over_shear_modulus": 1.45, "young_moduli_along_x_y_z_GPa": [134, 134, 121], "linear_compressibilities_along_x_y_z_per_TPa": [3.75, 3.74, 3.79], "longitudinal_sound_speed_km_per_s": 5.85, "transverse_sound_speed_km_per_s": 3.51, "mean_sound_speed_km_per_s": 3.88, "debye_temperature_K": 404, "minimum_lattice_thermal_conductivity_W_per_m_K": 0.88}, "structure": {"cell": {"a": 7.006, "b": 12.138, "c": 7.002, "beta": 109.48}, "sites": [["Y", "2a", 0, 0, 0], ["Y", "4g", 0, 0.3345, 0], ["Y", "4h", 0, 0.1674, 0.5], ["Bi", "2d", 0, 0.5, 0.5], ["P", "4i", 0.246, 0, 0.7542], ["P", "8j", 0.2465, 0.1693, 0.2475]], "relaxed_in": "r²SCAN", "starting_structure": "a calculated one from the Alexandria database"}, "ground_state": {"method": "r²SCAN", "program": "dft", "energy_above_hull_meV_per_atom": 68, "magnetic_order": "none"}, "run_times": {"this_property": ["r²SCAN relaxation in a fixed cell for the elastic constants, 8 runs (12 atoms, 10×10×10 k-mesh, 3 steps): 16 s to 1.9 min each on 16 vCPUs, summing to 6.1 min."]}}